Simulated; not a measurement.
{"formula": "MgMnO2", "space_group": "P2_1/m", "property": "effective masses", "method": {"name": "r²SCAN+U without spin–orbit coupling or phonons, as the bare bands' conductivity masses, averaged over each edge's carriers at 300 K", "program": "The DFT code and BoltzTraP2 26.3.1"}, "notes": ["A carrier's mass is the harmonic mean over directions.", "The distance to the next band is the least at one k-point, among the states within 0.1 eV of the edge.", "The masses are averaged over magnetic domains.", "The moments are held in their order, which a real crystal may have lost at 300 K. Another order, even of nearly the same energy, can halve or double a heavy mass.", "These masses can depend strongly on the U, and with the same U two codes differed by a quarter in one of our tests. Real carriers in such a crystal may hop as small polarons, which are left out.", "The remaining notes are on the crystal's structure and ground state.", "A non-collinear magnetic order, of which none was calculated, may be lower.", "In our tests on oxides of divalent Mn or Ni, the gap in r²SCAN with a U was mostly too narrow, by up to 1.8 eV.", "r²SCAN+U can choose the wrong magnetic order, or give one to a crystal that really has none."], "caution": "Some of these results are doubtful; see the notes after them.", "values": {"electron_mass_mₑ": 0.35, "electron_masses_by_direction_mₑ": {"at 15° from the normal to the bc plane": 0.36, "across that direction": 0.35}, "electron_density_of_states_mass_mₑ": 0.35, "effective_density_of_conduction_states_at_300_K_per_cm3": 5.2e+18, "distance_to_the_next_conduction_band_of_its_spin_eV": 1.08, "hole_mass_mₑ": 4.2, "hole_masses_by_direction_mₑ": {"along b": 1.9, "at 10° from [10−1]": 7.4, "at 10° from [101]": 24}, "hole_density_of_states_mass_mₑ": 8.6, "effective_density_of_valence_states_at_300_K_per_cm3": 6.4e+20, "distance_to_the_next_valence_band_of_its_spin_eV": 0.0}, "structure": {"cell": {"a": 7.499, "b": 3.045, "c": 7.55, "beta": 109.65}, "sites": [["Mg", "2e", 0.0622, 0.25, 0.1827], ["Mg", "2e", 0.3106, 0.25, 0.9401], ["Mn", "2e", 0.5604, 0.25, 0.6908], ["Mn", "2e", 0.8156, 0.25, 0.4352], ["O", "2e", 0.0617, 0.25, 0.7018], ["O", "2e", 0.3053, 0.25, 0.4302], ["O", "2e", 0.5647, 0.25, 0.1749], ["O", "2e", 0.8171, 0.25, 0.9419]], "relaxed_in": "r²SCAN+U (U = 1.7 eV on Mn)", "starting_structure": "a calculated one from the Materials Project"}, "ground_state": {"method": "r²SCAN+U", "program": "dft", "energy_above_hull_meV_per_atom": 19, "magnetic_order": "antiferromagnetic"}, "notes_on_the_results": {"notes": ["The magnetic cell is twice as large as the crystal's primitive cell. That folds the bands, so the next band can be the same one, brought from another wavevector.", "The remaining notes are on the crystal's structure and ground state.", "In its magnetic order, a distortion shifts atoms by up to 0.03 Å, which is averaged out in the structure that is given."], "on_the_method": {"known_error": "We have no test on magnets or on bands as narrow as its holes', whose masses depend strongly on the functional and the U, and whose real carriers often hop as small polarons."}}, "run_times": {"this_property": ["r²SCAN+U single point with band energies, 5 runs (32 atoms, 120 k-points, spin-polarised): from 2.0 min (bands at 91 k-points) to 7.0 min (bands at 320 k-points) on 16 vCPUs (Intel Xeon), summing to 21 min.", "BoltzTraP2, band interpolation and Boltzmann transport (32 atoms, 18 bands, 624 irreducible k-points): 10 s on 4 vCPUs (Intel Xeon).", "Together these used 5.6 vCPU-hours."]}}